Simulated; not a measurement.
{"material": "amorphous Sb₂₈Te₇₂", "family": "infrared chalcogenide glasses", "design": {"base": "Te", "second": "Sb", "second_percent": 28, "third": null, "third_percent": 0, "fourth": null, "fourth_percent": 0}, "nominal_atomic_percent": {"Sb": 28.0, "Te": 72.0}, "method": "One cell of this glass, which learned potentials quenched from the melt and DFT then relaxed. One cell's values scatter about the glass's. The melts were cooled under a load, which was chosen to bring six trial glasses near their measured densities. So fast a quench leaves more disorder than a real glass has, and the composition may really crystallise or unmix. VASP then calculated the cells in r²SCAN+rVV10 at one k-point, without spin. A cell counts as relaxed if no force is over 0.15 eV/Å. A learned potential proposes how the ions follow a strain or a field, and directions in which it slides are pinned. That can leave one cell's modulus a fifth too high. The moduli are Voigt's averages, an upper bound. Neighbours are counted within 0.4 Å of the sum of their covalent radii but not across four-membered rings, and their means are over the atoms. The mean bond length averages each kind of bond's median. The formation energy is from the elements' crystals and molecules, whose runs had their own cutoff and k-meshes, with no correction. The electrons' responses are plain r²SCAN's. The spectrum is of independent electrons on a finer mesh, with the empty bands raised by HSE06's shift. Tauc's line is fitted where α is 100,000 to 400,000 per cm. The index is at 1550 nm, from that spectrum alone. The index leaves out the defects' absorption, below the Tauc gap or under 0.25 eV in r²SCAN. A nearly gapless cell's index can be a fifth from the others'.", "check_against_measurements": {"summary": "Against measurements on chalcogenide films and glasses, this method's mean error, and its root-mean-square error in a change, were: density 3% low and 4% (32 cases, and 1 with no value); Young's modulus 14% low and 20% (32 cases); index 7% high and 11% (18 cases); dielectric constant κ 4% high and 24% (8 cases, and 2 with no value); Tauc gap 22% low and 29% (27 cases). Over amorphous materials of all sorts, they were 1% high and 2% for 50 bond lengths, and 1% high and 13% for 53 coordination numbers. Between like materials the Tauc gap did no better than predicting no change. There were too few cases to judge dielectric constant κ. No formation energy or thermal conductivity was compared.", "properties": {"density": {"bar": "met", "least_change_taken_as_resolved": "10%"}, "Young's modulus": {"bar": "missed, with an error in a change of 20%, against a bar of 13% and 44% for predicting no change", "least_change_taken_as_resolved": "22%"}, "refractive index": {"bar": "missed, with an error in a change of 11%, against a bar of 3.5% and 22% for predicting no change", "least_change_taken_as_resolved": "13%"}, "mean bond length": {"bar": "missed, with an error in a change of 2.7% among films, against a bar of 2% and 22% for predicting no change", "least_change_taken_as_resolved": "4%"}, "mean coordination number": {"bar": "missed, with an error in a change of 13% (15% among films), against a bar of 10% and 69% for predicting no change", "least_change_taken_as_resolved": "17%"}}, "failed": {"Tauc gap, between like materials": "an error in a change of 29%, against a bar of 9% and 24% for predicting no change"}}, "atoms_in_the_cell": {"Sb": 28, "Te": 72}, "density_g_per_cm3": 5.857, "youngs_modulus_gpa": 20.83, "mean_coordination": 2.74, "mean_bond_length_angstrom": 2.907, "formation_energy_ev_per_atom": 0.033, "bulk_modulus_gpa": 17.602, "shear_modulus_gpa": 7.994, "failures": [], "structure_from_the_learned_potential": {"cubic_cell_side_angstrom": 15.003, "positions_angstrom": {"Sb": [[1.298, 4.527, 8.367], [14.693, 11.817, 1.705], [7.986, 6.017, 10.953], [11.277, 14.731, 8.088], [11.758, 8.954, 3.619], [1.92, 12.354, 9.181], [11.197, 2.558, 5.135], [10.694, 7.087, 13.856], [7.51, 4.31, 2.352], [5.325, 2.746, 10.212], [3.768, 5.427, 0.256], [0.057, 0.381, 7.004], [14.472, 11.047, 5.632], [6.891, 2.444, 13.606], [14.647, 0.931, 2.982], [7.819, 9.909, 12.538], [9.94, 4.369, 8.253], [3.508, 0.604, 4.253], [5.705, 13.999, 1.131], [11.222, 2.127, 0.525], [14.723, 0.326, 13.723], [3.429, 11.487, 12.528], [11.366, 11.822, 13.658], [6.431, 12.49, 4.882], [0.449, 7.751, 13.697], [6.308, 6.58, 5.489], [14.898, 4.1, 0.221], [5.605, 13.952, 10.621]], "Te": [[2.388, 8.22, 10.441], [10.027, 3.347, 10.916], [12.706, 8.636, 6.444], [0.952, 13.268, 4.254], [7.113, 4.865, 8.413], [13.451, 6.615, 0.359], [13.256, 2.708, 13.194], [9.244, 12.516, 4.576], [12.454, 0.074, 5.076], [6.286, 0.236, 3.846], [1.774, 5.265, 13.111], [8.911, 0.201, 13.976], [14.51, 6.659, 5.74], [2.309, 14.006, 11.574], [5.812, 9.623, 6.07], [2.784, 14.127, 0.628], [14.89, 7.055, 8.736], [4.368, 1.47, 12.724], [6.024, 0.01, 7.813], [13.01, 3.991, 7.236], [7.739, 1.317, 10.619], [4.557, 11.404, 9.539], [1.951, 5.236, 2.392], [13.299, 10.138, 14.754], [1.804, 9.928, 7.003], [9.11, 11.139, 0.287], [13.241, 1.729, 8.883], [12.982, 14.298, 0.689], [12.28, 11.71, 3.42], [13.764, 7.893, 11.416], [0.12, 9.2, 3.101], [6.732, 3.616, 5.099], [2.317, 1.278, 8.707], [13.06, 3.376, 2.466], [10.981, 10.866, 8.171], [5.815, 11.414, 2.34], [10.614, 9.636, 11.92], [9.172, 9.551, 4.717], [6.824, 8.53, 10.057], [5.564, 4.879, 12.097], [1.186, 2.955, 10.662], [5.93, 12.614, 13.414], [5.476, 2.685, 1.084], [9.526, 6.519, 5.331], [9.638, 4.388, 14.676], [11.105, 14.272, 11.013], [12.058, 5.465, 11.387], [13.444, 12.372, 8.104], [5.958, 6.856, 2.678], [9.336, 1.694, 2.785], [10.287, 5.758, 2.773], [8.822, 12.681, 7.871], [3.833, 5.752, 8.908], [0.762, 10.497, 11.058], [10.658, 7.07, 9.454], [3.652, 14.048, 6.685], [8.534, 8.83, 7.826], [1.894, 1.976, 1.349], [0.744, 2.485, 5.223], [3.45, 10.668, 4.876], [9.048, 14.025, 1.503], [7.713, 7.297, 13.806], [4.486, 8.488, 12.485], [8.164, 12.588, 10.623], [3.65, 8.377, 0.173], [9.732, 8.433, 1.377], [2.684, 7.991, 3.239], [3.431, 6.566, 6.247], [2.471, 11.303, 0.337], [13.898, 13.967, 11.343], [9.298, 1.642, 7.101], [3.918, 3.192, 5.247]]}}, "structure_relaxed_by_dft": {"cubic_cell_side_angstrom": 15.286, "positions_angstrom": {"Sb": [[1.673, 4.621, 8.477], [14.846, 12.156, 1.766], [7.851, 6.127, 11.115], [11.544, 14.994, 8.305], [11.933, 9.242, 3.524], [1.846, 12.743, 9.617], [11.313, 2.474, 5.238], [10.789, 7.309, 14.227], [7.562, 4.32, 2.429], [5.511, 2.791, 10.528], [3.727, 5.756, 0.597], [0.297, 0.475, 7.282], [14.795, 11.193, 5.664], [7.0, 2.622, 14.095], [14.723, 0.862, 3.195], [8.168, 10.165, 12.71], [9.986, 4.451, 8.294], [3.643, 0.516, 4.342], [6.081, 14.091, 1.176], [11.477, 2.301, 0.583], [14.989, 0.433, 14.09], [3.369, 11.739, 12.932], [11.779, 11.877, 13.702], [6.549, 12.627, 4.956], [0.281, 7.786, 14.043], [6.402, 6.709, 5.534], [15.222, 4.228, 0.514], [5.832, 13.921, 10.627]], "Te": [[2.281, 8.487, 10.929], [10.319, 3.225, 10.864], [13.019, 8.766, 6.39], [0.878, 13.555, 4.234], [7.149, 4.846, 8.523], [13.607, 6.65, 0.446], [13.616, 2.876, 13.651], [9.368, 12.747, 4.628], [12.689, 0.04, 5.211], [6.409, 0.043, 3.845], [1.786, 5.332, 13.684], [9.043, 0.432, 14.158], [14.832, 6.75, 5.777], [2.362, 14.266, 11.971], [6.092, 9.678, 6.29], [3.09, 14.586, 0.517], [15.082, 6.824, 8.637], [4.807, 1.298, 12.953], [6.176, 15.112, 7.871], [13.055, 3.901, 7.193], [8.082, 1.546, 11.0], [4.427, 11.566, 9.734], [1.79, 5.602, 2.612], [13.5, 10.222, 15.192], [1.846, 10.16, 7.098], [9.409, 11.467, 15.237], [13.657, 1.875, 8.972], [13.172, 14.593, 0.69], [12.538, 12.015, 3.633], [14.222, 7.496, 11.53], [0.137, 9.461, 3.116], [6.874, 3.637, 5.158], [2.54, 1.317, 8.922], [13.198, 3.457, 2.668], [11.358, 11.038, 8.215], [6.051, 11.536, 2.37], [10.969, 9.704, 11.989], [9.412, 9.779, 4.853], [6.899, 8.69, 10.246], [5.373, 5.088, 12.167], [1.53, 3.108, 10.837], [6.001, 12.518, 13.647], [5.531, 2.663, 1.258], [9.572, 6.782, 5.405], [9.914, 4.548, 15.013], [11.391, 14.552, 11.182], [12.052, 5.697, 11.722], [13.712, 12.532, 8.13], [6.057, 6.898, 2.708], [9.48, 1.645, 2.784], [10.287, 6.116, 2.782], [9.244, 12.887, 7.907], [4.003, 6.161, 8.922], [0.63, 10.725, 11.274], [10.681, 7.056, 9.65], [3.752, 14.253, 6.788], [8.507, 9.04, 7.935], [1.594, 1.786, 1.11], [0.832, 2.446, 5.313], [3.498, 10.849, 4.981], [9.212, 14.451, 1.384], [7.887, 7.495, 13.947], [4.42, 8.671, 12.798], [8.373, 12.661, 10.716], [3.594, 8.669, 0.202], [9.788, 8.704, 1.417], [2.748, 8.519, 3.428], [3.467, 6.668, 6.226], [2.43, 11.861, 0.475], [14.167, 14.465, 11.488], [9.49, 1.527, 7.265], [4.088, 3.164, 5.256]]}}, "run_times": ["melt and quench on a learned NEP in LAMMPS, and an anneal on PET-MAD-S 1.6, 6 runs (100 atoms): 712 to 1,167 s each on 4 vCPUs (AMD EPYC, Intel Xeon).", "r²SCAN+rVV10 relaxation in VASP, 5 runs (100 atoms): 915 to 1,919 s each on 16 vCPUs (AMD EPYC, Intel Xeon).", "a step, with no result, 4 runs: 65 to 95 s each on 16 vCPUs (Intel Xeon).", "r²SCAN+rVV10 elastic constants in VASP, 5 runs (100 atoms): 1,062 to 1,438 s each on 16 vCPUs (AMD EPYC, Intel Xeon).", "HSE06 levels in VASP, 4 runs (100 atoms): 155 to 269 s each on 16 vCPUs (AMD EPYC, Intel Xeon).", "r²SCAN optical spectrum in VASP, 4 runs (100 atoms): 455 to 695 s each on 16 vCPUs (AMD EPYC, Intel Xeon)."]}